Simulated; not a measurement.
{"formula": "Ca3Ir2Si3", "space_group": "Pnma", "property": "orbital make-up of the electronic states", "method": {"name": "r²SCAN, with Löwdin's projections of the states", "program": "our DFT code", "known_error": "In our tests on 61 crystals, our DFT code and VASP agreed within 0.05 eV on a centre and 1 point on a share nine times in ten, but another choice of orbitals often changes a share by 10 to 60% of itself, and typically moves a centre by 0.1 eV, or by 0.3 for an early metal's d and 0.7 for a metal's p."}, "notes": ["Our DFT code projects the states on free atoms' orbitals, made orthogonal by Löwdin's method, and our own script averages over energy, so counts and shares are approximate.", "A shell's centre is the mean energy of the middle 80% of its filled states, over all its element's atoms, and its marks are the means around their 10% and 90% points. Its count includes its share of the bonds, so a formally empty shell has one too.", "Energies are from the Fermi level, and states are counted down to −12 eV, or −17 for Si 3p. A shell may have gaps between its marks, so its centre is a mean and needn't be a level. Weight in a distant band can pull a mark far out, and the centre too.", "Densities of states are of both spins, and are converged to about 5%, except beside narrow peaks and in dips. Those at the Fermi level are averaged over about 0.1 eV, so beside a steep edge they take in its tail.", "The rest of the states lies in shells that aren't named, such as most elements' outer s, or in no orbital, as between the atoms. Most metals' empty p shells aren't projected on, so their neighbours' counts and shares take in part of that weight.", "The empty d shell of Ca is projected on for the shares, and not for the counts.", "The d shell of Ca is wide enough to take in part of the neighbours' states, so its weight at the Fermi level can be too high.", "These states are calculated without spin–orbit coupling, which would split Ir 5d."], "values": {"filled_shells": {"Ir 5d": {"electrons_per_atom": 8.2, "centre_eV": -3.42, "lower_mark_eV": -5.5, "upper_mark_eV": -1.4}, "Si 3p": {"electrons_per_atom": 3.3, "centre_eV": -3.06, "lower_mark_eV": -5.4, "upper_mark_eV": -0.5}}, "states_at_the_fermi_level_per_eV_per_atom": 0.54, "mean_states_per_eV_per_atom_in_ranges_from_the_fermi_level": {"−1.5 to 0 eV": 0.44, "−0.3 to 0 eV": 0.46, "0 to 0.3 eV": 0.48, "0 to 1.5 eV": 0.46}, "shares_at_the_fermi_level_percent": {"Si 3p": 37, "Ca 3d": 28, "Ir 5d": 22, "the rest": 13}, "states_at_the_fermi_level_per_eV_per_atom_of_its_element": {"Ca 3d": 0.4, "Ir 5d": 0.48, "Si 3p": 0.53}}, "structure": {"cell": {"a": 7.95, "b": 14.001, "c": 5.859}, "sites": [["Ca", "4c", 0.1931, 0.25, 0.1199], ["Ca", "8d", 0.0463, 0.1138, 0.6234], ["Ir", "8d", 0.1031, 0.5853, 0.8983], ["Si", "4c", 0.3509, 0.25, 0.5704], ["Si", "8d", 0.1827, 0.042, 0.1463]], "relaxed_in": "r²SCAN", "starting_structure": "a calculated one from the Alexandria database"}, "ground_state": {"method": "r²SCAN", "program": "our DFT code", "energy_above_hull_meV_per_atom": 31, "magnetic_order": "none"}, "notes_on_the_results": {"notes": ["Within 1.5 eV of the Fermi level the density of states, per eV and atom and averaged over about 0.1 eV, is highest (0.67) at −0.45 eV. It stays above half of that from −1.33 to +0.47 eV. Within 1.5 eV of the Fermi level it is lowest (0.28) at −1.40 eV."]}, "run_times": {"this_property": ["Our DFT code, r²SCAN single point with density of states, 2 runs (32 atoms, 90 k-points, 495-point k-mesh for the density of states): 2.7 to 2.8 min each on 16 vCPUs (Intel Xeon).", "Of these, the runs added for the analysis of the shells (methods run: r²SCAN) used 45 vCPU-minutes.", "Of these, the runs added for the analysis of the Fermi level (methods run: r²SCAN) used 44 vCPU-minutes.", "A calculation may also rest on runs that weren't added for it."]}}